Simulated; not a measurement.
{"formula": "Mg2Ag3Au2", "space_group": "C2/m", "property": "plasma frequency and Fermi velocity", "method": {"name": "r²SCAN", "program": "The DFT code and BoltzTraP2 26.3.1", "known_error": "In our tests on 28 metals, its plasma frequencies missed the measured ones by 13% in the median and were mostly too high, most of all in the magnets Fe and FeSn, at 1.7 and 2.6 times the measured."}, "notes": ["BoltzTraP2 interpolated the bands from 1326 irreducible k-points. The sums over the Fermi surface are at 300 K, without spin–orbit coupling. The plasma frequency is Drude's, unscreened. All electrons are taken to have one mean free path λ, which isn't calculated. Correlations that make electrons heavier are left out."], "structure": {"cell": {"a": 8.925, "b": 4.181, "c": 6.669, "beta": 101.39}, "sites": [["Mg", "4i", 0.2925, 0, 0.843], ["Ag", "2a", 0, 0, 0], ["Ag", "4i", 0.1377, 0, 0.4295], ["Au", "4i", 0.414, 0, 0.2667]], "relaxed_in": "r²SCAN", "starting_structure": "a calculated one from the Alexandria database"}, "values": {"plasma_frequency_eV": 7.06, "rms_fermi_velocity_1e5_m_per_s": 11.7, "resistivity_times_mean_free_path_1e-16_ohm_m2": 11.9, "lowest_plasma_frequency_eV": 6.69, "highest_plasma_frequency_eV": 7.47, "resistivity_times_mean_free_path_along_best_axis_1e-16_ohm_m2": 10.9, "resistivity_times_mean_free_path_along_worst_axis_1e-16_ohm_m2": 12.9}, "ground_state": {"method": "r²SCAN", "program": "dft", "energy_above_hull_meV_per_atom": 58, "magnetic_order": "none"}, "notes_on_the_results": {"notes": ["The plasma frequency is 7.47 eV normal to the bc plane, 7.01 along b and 6.69 along c, with a root mean square of 7.06. On their own k-mesh, these sums have 0.24 states per eV and atom at the Fermi level.", "The resistivity times λ is 10.9 × 10⁻¹⁶ Ω m² at 5° from the normal to the bc plane, 12.1 along b and 12.9 at 5° from c, with a harmonic mean of 11.9."]}, "run_times": {"this_property": ["r²SCAN single point with band energies, 6 runs (7 atoms, 400 k-points): from 9 s (bands at 184 k-points) to 15 s (bands at 320 k-points) on 16 vCPUs (AMD EPYC), summing to 70 s.", "BoltzTraP2, band interpolation and Boltzmann transport, 3 runs (7 atoms, 5 bands): from 10 s (184 irreducible k-points) to 17 s (1,326 irreducible k-points) on 4 vCPUs (AMD EPYC), summing to 43 s.", "Together these used 22 vCPU-minutes."]}}